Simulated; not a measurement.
{"formula": "BaPt6B4", "space_group": "P-3m1", "property": "Bader charges", "method": {"name": "r²SCAN, with Bader's analysis of the density", "program": "our DFT code", "known_error": "In our tests on over 100 crystals, our DFT code's and VASP's mean charges of an element differed by 0.01 e in the median, and by about 0.3 e at most, in perchlorates, where our DFT code's match a calculation with all the electrons."}, "notes": ["A Bader charge is not an oxidation state: in a salt it's usually smaller, and in an alloy it also counts how the atoms share the space.", "Our own script averages the atoms' charges, and gives any maximum of the density on a bond between two like atoms of a non-metal or metalloid to those atoms.", "Electrons between the atoms, as in an electride, count as an atom's unless the density has a maximum there.", "The values leave out spin–orbit coupling."], "structure": {"cell": {"a": 6.221, "c": 5.257}, "sites": [["Ba", "1a", 0, 0, 0], ["Pt", "6i", 0.4815, 0.5185, 0.2515], ["B", "2d", "1/3", "2/3", 0.575], ["B", "2d", "1/3", "2/3", 0.923]], "relaxed_in": "r²SCAN", "starting_structure": "a calculated one from the Materials Project"}, "values": {"mean_charges_e": {"Ba": 1.45, "Pt": -0.4, "B": 0.23}, "mean_basin_volumes_Å3": {"Ba": 25.5, "Pt": 20.4, "B": 6.9}}, "ground_state": {"method": "r²SCAN", "program": "our DFT code", "energy_above_hull_meV_per_atom": 4, "magnetic_order": "none"}, "run_times": {"this_property": ["Our DFT code, r²SCAN single point with Bader charges (11 atoms, 640 k-points): 33 s on 4 vCPUs (AMD EPYC)."]}}